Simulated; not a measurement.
{"formula": "PtAg2Zn3", "space_group": "Cmmm", "property": "optical response and colour of a metal", "method": {"name": "r²SCAN", "program": "dft", "known_error": "In our tests on 21 metals, its reflectance near 633 nm missed the measured one by 4 percentage points in the median, but by 19 to 28 in copper, TiN and AuAl₂, and in an earlier test by 38 in VN."}, "notes": ["The spectrum is that of independent particles, without local fields or spin–orbit coupling. The free electrons' damping isn't calculated, but taken as 0.1 eV. The transitions between bands are smeared by 0.1 eV, and their lifetimes, which would smooth peaks and dips, are left out.", "A reflectance is a flat surface's at normal incidence, and the colour is that of its mirror reflection in daylight. They and ε are means over polarisations. The film is free-standing and has that mean ε, and the sunlight is AM1.5G. The sphere is far smaller than the wavelength, and a value for a range is a mean over photon energy. The dip is the lowest clear local minimum from 390 to 750 nm, and its place is only rough.", "r²SCAN puts the filled d bands of Ag too high, so any transitions from them begin too low, in a true metal by some tenths of an eV.", "The lowest plasmon is taken as the first energy at which ε₁ rises through zero with an ε₂ under 2, or under 5 if that zero is sharp. The strongest peak of energy loss can lie far higher. Over 8 eV ε₁ often grazes zero, so the plasmon can be many eV wide, and another zero could have counted. Its energy hasn't been tested against measurement."], "caution": "The crystal's structure or ground state is in some doubt; see the notes after the results.", "structure": {"cell": {"a": 4.393, "b": 13.332, "c": 6.198}, "sites": [["Pt", "4i", 0, 0.3444, 0], ["Ag", "2a", 0, 0, 0], ["Ag", "2d", 0, 0, 0.5], ["Ag", "4j", 0, 0.3354, 0.5], ["Zn", "4l", 0, 0.5, 0.2492], ["Zn", "8n", 0, 0.1753, 0.2316]], "relaxed_in": "r²SCAN", "starting_structure": "a calculated one from the Alexandria database"}, "values": {"unscreened_plasma_energy_of_free_electrons_eV": 7.58, "least_unscreened_plasma_energy_over_polarisations_eV": 7.23, "polarisation_of_plasmon_and_onset": "none, as they are those of the mean ε", "lowest_plasmon_eV": 11.45, "interband_onset_eV": null, "reflectance_percent": {"450 nm": 35, "550 nm": 81, "633 nm": 88, "650 nm": 89}, "permittivity_at_633_nm": {"ε1": -16, "ε2": 4.3}, "dip_in_reflectance": {"wavelength_nm": 440, "reflectance_percent": 32}, "interband_ε2": {"0.5 eV": 89, "0.75 eV": 43, "1 eV": 21, "1.25 eV": 12, "1.5 eV": 7.1, "2 eV": 3.4, "3 eV": 7.0, "5 eV": 4.9}, "plasmonic_quality_−ε1/ε2_at_633_nm": 3.6, "colour_CIELAB": {"L*": 92, "a*": -6, "b*": 35, "C*": 36}, "sunlight_absorbed_by_an_opaque_piece_percent": 19, "daylight_through_a_10_nm_film_percent": 54, "width_of_hyperbolic_range_eV": 0.0, "absorption_of_a_small_sphere_in_water_um2_per_um3": {"400 to 700 nm": 33, "700 to 1350 nm": 1.3}, "mean_interband_ε2_from_800_to_2500_nm": 29}, "ground_state": {"method": "r²SCAN", "program": "dft", "energy_above_hull_meV_per_atom": 63, "magnetic_order": "none"}, "notes_on_the_results": {"notes": ["The free electrons' plasma energy is 7.58 eV (7.8 along a, 7.2 along b and 7.7 along c). The mean ε₁ first rises through zero at 2.85 eV, but with an ε₂ of 5.4 that is too damped to count as a plasmon. The lowest zero that is sharp, or has little loss, is the plasmon at 11.45 eV. By axis, the lowest plasmons are: none under 8 eV (a zero at 2.98 eV is too damped) along a, none under 8 eV (a zero at 7.46 eV is too damped) along b and 2.76 eV along c.", "Up to 8 eV, the mean ε₂ of the transitions between bands has a local peak of 8.9 at 3.5 eV. It is already over 1 at 0.3 eV, the lowest energy that is looked at, so no onset is given. A clear window, in which it stays under 1 just above the plasmon, is looked for only where the plasmon lies under 5 eV.", "At 633 nm, depending on the polarisation, it reflects 89% along a, 87% along b and 89% along c, a contrast of 2 points.", "Between 0.5 and 5 eV, a small sphere of it in water absorbs with its most prominent peak at 2.58 eV, where its cross-section for each volume is 82 μm² per μm³ and ε is −3.3 + 2.8i for the polarisation that absorbs most. The sphere's plasmon needs ε₁ near −3.5 and a small ε₂.", "From 2.76 eV to 3.33 eV, ε₁ is negative for one polarisation and positive for another. But to count as hyperbolic it has to be larger in size than ε₂ in both, and no such range is 0.05 eV wide. Within that stretch it comes nearest at 2.81 eV, where ε is −0.97 + 4.9i along a, −0.89 + 5.8i along b and 0.81 + 4.3i along c.", "The remaining notes are on the crystal's structure and ground state.", "The crystal's relaxation moved far from the starting structure."]}, "run_times": {"this_property": ["r²SCAN single point with independent-particle optics (12 atoms, 320 k-points, 80-point k-mesh for the optics, 161 bands, k·p interpolation between the k-points): 3.9 min on 4 vCPUs (Intel Xeon)."]}}